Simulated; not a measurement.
{"formula": "Zr3Rh", "space_group": "Cmcm", "property": "optical response and colour of a metal", "method": {"name": "r²SCAN", "program": "dft", "known_error": "In our tests on 21 metals, its reflectance near 633 nm missed the measured one by 4 percentage points in the median, but by 19 to 28 in copper, TiN and AuAl₂, and in an earlier test by 38 in VN."}, "notes": ["The spectrum is that of independent particles, without local fields or spin–orbit coupling. The free electrons' damping isn't calculated, but taken as 0.1 eV. The transitions between bands are smeared by 0.1 eV, and their lifetimes, which would smooth peaks and dips, are left out.", "A reflectance is a flat surface's at normal incidence, and the colour is that of its mirror reflection in daylight. They and ε are means over polarisations. The film is free-standing and has that mean ε, and the sunlight is AM1.5G. The sphere is far smaller than the wavelength, and a value for a range is a mean over photon energy.", "The lowest plasmon is taken as the first energy at which ε₁ rises through zero with an ε₂ under 2, or under 5 if that zero is sharp. The strongest peak of energy loss can lie far higher. Over 8 eV ε₁ often grazes zero, so the plasmon can be many eV wide, and another zero could have counted. Its energy hasn't been tested against measurement."], "values": {"unscreened_plasma_energy_of_free_electrons_eV": 3.1, "least_unscreened_plasma_energy_over_polarisations_eV": 2.68, "polarisation_of_plasmon_and_onset": "along a", "lowest_plasmon_eV": 13.91, "interband_onset_eV": null, "reflectance_percent": {"450 nm": 56, "550 nm": 59, "633 nm": 60, "650 nm": 61}, "permittivity_at_633_nm": {"ε1": -3.6, "ε2": 26}, "interband_ε2": {"0.5 eV": 99, "0.75 eV": 64, "1 eV": 50, "1.25 eV": 38, "1.5 eV": 35, "2 eV": 26, "3 eV": 16, "5 eV": 10}, "plasmonic_quality_−ε1/ε2_at_633_nm": 0.14, "colour_CIELAB": {"L*": 81, "a*": 0, "b*": 3, "C*": 3}, "sunlight_absorbed_by_an_opaque_piece_percent": 37, "daylight_through_a_10_nm_film_percent": 18, "width_of_hyperbolic_range_eV": 0.0, "absorption_of_a_small_sphere_in_water_um2_per_um3": {"400 to 700 nm": 13, "700 to 1350 nm": 3.9}, "mean_interband_ε2_from_800_to_2500_nm": 53}, "structure": {"cell": {"a": 3.298, "b": 10.888, "c": 9.297}, "sites": [["Zr", "4c", 0, 0.0784, 0.25], ["Zr", "8f", 0, 0.368, 0.0488], ["Rh", "4c", 0, 0.7788, 0.25]], "relaxed_in": "r²SCAN", "starting_structure": "a calculated one from the Alexandria database"}, "ground_state": {"method": "r²SCAN", "program": "dft", "energy_above_hull_meV_per_atom": 0, "magnetic_order": "none"}, "notes_on_the_results": {"notes": ["The free electrons' plasma energy is 3.10 eV (3.6 along a, 2.7 along b and 2.9 along c). The plasmon is given for light polarised along a, where the crystal conducts best. With the transitions between bands, the lowest plasmon lies at 13.91 eV, where that polarisation's ε₁ rises through zero and ε₂, with the free electrons' part, is 1.1.", "For light polarised along a, the ε₂ of the transitions between bands is already over 1 at 0.3 eV, the lowest energy that is looked at, so no onset is given. A clear window, in which it stays under 1 just above the plasmon, is looked for only where the plasmon lies under 5 eV.", "At 633 nm, depending on the polarisation, it reflects 63% along a, 59% along b and 59% along c, a contrast of 4 points.", "The absorption of a small sphere of it in water has no strong, clear peak between 0.5 and 5 eV, but rises to 54 μm² per μm³ by 5 eV. The sphere's plasmon needs ε₁ near −3.5 and a small ε₂.", "From 1.22 eV to 1.56 eV, ε₁ is negative for one polarisation and positive for another, and that is the widest of several such stretches. But to count as hyperbolic it has to be larger in size than ε₂ in both, and no such range is 0.05 eV wide. Within that stretch it comes nearest at 1.39 eV, where ε is −4.0 + 37i along a, −2.3 + 32i along b and 3.6 + 34i along c."]}, "run_times": {"this_property": ["r²SCAN single point with independent-particle optics (8 atoms, 432 k-points, 88 empty bands, k·p interpolation between the k-points): 18 min on 4 vCPUs (AMD EPYC)."]}}